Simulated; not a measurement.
{"formula": "AgAu4ZnAl2", "space_group": "R-3m", "property": "Mössbauer parameters", "of": {"nucleus": "197Au"}, "method": {"name": "r²SCAN", "program": "dft", "known_error": "Those of linear gold(I) were 11 to 38% too small, and those of square-planar gold(III) up to 1.9 mm/s off, most of all where the measured one is near zero."}, "notes": ["Spin–orbit coupling is left out, which can move the gradients at and beside Au. In our tests it moved some heavy elements' by next to nothing, and Bi's in Bi₂Se₃ by over half.", "The line was fitted to shifts from −1.47 to +2.45 mm/s, so one outside that range may be further off."], "caution": "Some of these results are doubtful; see the notes after them.", "values": {"sites": {"Au1": {"isomer_shift_mm_per_s": null, "quadrupole_splitting_mm_per_s": -0.06, "Vzz_1e21_V_per_m2": -0.55, "asymmetry": 0, "Vzz_axis": "along c (along its bonds to Ag and Al)"}, "Au2": {"isomer_shift_mm_per_s": null, "quadrupole_splitting_mm_per_s": 0.32, "Vzz_1e21_V_per_m2": 3.05, "asymmetry": 0, "Vzz_axis": "along c (along its bonds to Al and Zn)"}}}, "structure": {"cell": {"a": 4.5, "c": 22.254}, "sites": [["Ag", "3a", 0, 0, 0], ["Au", "6c", 0, 0, 0.1306], ["Au", "6c", 0, 0, 0.3817], ["Zn", "3b", 0, 0, 0.5], ["Al", "6c", 0, 0, 0.2537]], "relaxed_in": "r²SCAN", "starting_structure": "a calculated one from the Alexandria database"}, "ground_state": {"method": "r²SCAN", "program": "dft", "energy_above_hull_meV_per_atom": 50, "magnetic_order": "none"}, "notes_on_the_results": {"notes": ["The parameters are for atoms at rest. Velocities are for the γ ray of 77.3 keV. The splitting has the sign of eQVzz, for the ground level's tabulated quadrupole moment Q of +547 mb (Stone, IAEA, INDC(NDS)-0833, 2021). A site's number counts its element's sites in the structure's order.", "At Au1 the isomer shift comes out as +1.74 mm/s.", "At Au1, a coarser mesh of k-points changes the quadrupole splitting by 0.01 mm/s.", "At Au2 the isomer shift comes out as +2.66 mm/s.", "By Löwdin's projections in the DFT code, Au1's d orbitals hold 9.70 electrons, and dxy + dx²−y² − (dxz + dyz)/2 − dz² is +0.01, with z along the axis of Vzz; Au2's d orbitals hold 9.68 electrons, and dxy + dx²−y² − (dxz + dyz)/2 − dz² is −0.02, with z along the axis of Vzz. These counts move charge from anions to cations, so they compare only between sites with like neighbours, and to about 0.03 electron. A positive imbalance makes Vzz more positive, but uneven p orbitals, which aren't counted, often outweigh it.", "The isomer shift is against a source in Pt, from the density at the nucleus by a straight line that is fitted to the measured shifts of 12 sites. It misses those by nearly a fifth of their range, so the shift isn't given as a value."]}, "run_times": {"this_property": ["r²SCAN single point with electric field gradients (8 atoms, 2,916 k-points): 94 s on 4 vCPUs (Intel Xeon).", "r²SCAN single point with electric field gradients on a coarser k-mesh as a check (8 atoms, 1,372 k-points): 17 s on 4 vCPUs (Intel Xeon).", "r²SCAN single point (8 atoms, 864 k-points): 22 s on 4 vCPUs (AMD EPYC).", "Together these used 8.9 vCPU-minutes."]}}